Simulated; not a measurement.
{"formula": "Sr2CoPN", "space_group": "P2_1/m", "property": "band gap", "method": {"name": "HSE06, without phonons or spin–orbit coupling", "program": "dft", "known_error": "In our tests on 44 magnetic insulators of 3d metals, HSE06 missed the measured gap, mostly an edge of absorption, by 0.7 eV on average, and was usually too wide."}, "notes": ["Whether the gap is direct is judged in the zone of the magnetic cell, which is twice as large as the crystal's primitive cell and folds its bands.", "HSE06 can open a false gap in a magnetic chalcogenide, pnictide or intermetallic compound of V, Cr, Fe, Co or Ni that is really a metal, or make a real gap far too wide: in one of our tests three times the measured one.", "The remaining notes are on the crystal's structure and ground state.", "r²SCAN's large moments can open a gap in a chalcogenide or pnictide of Fe, Co or Ni that is really a metal, as FeSe is, though a real gap may also be over twice as wide.", "r²SCAN can choose the wrong magnetic order, or give one to a crystal that really has none.", "r²SCAN puts the magnetic metals Cr, Fe and Co too low in energy beside many of their compounds, so this crystal's energy above the hull may be too high."], "values": {"band_gap_eV": 1.99, "gap_type": "indirect", "least_direct_gap_eV": 2.07}, "structure": {"cell": {"a": 6.479, "b": 3.912, "c": 8.83, "beta": 109.77}, "sites": [["Sr", "2e", 0.1998, 0.25, 0.3836], ["Sr", "2e", 0.2238, 0.25, 0.9713], ["Co", "2e", 0.5208, 0.25, 0.7506], ["P", "2e", 0.6724, 0.25, 0.2977], ["N", "2e", 0.8099, 0.25, 0.8259]], "relaxed_in": "r²SCAN", "starting_structure": "a calculated one from the Alexandria database"}, "ground_state": {"method": "r²SCAN", "program": "dft", "energy_above_hull_meV_per_atom": 60, "band_gap_eV": 0.76, "magnetic_order": "antiferromagnetic"}, "run_times": {"this_property": ["HSE06 single point with band energies (20 atoms, 24 k-points, bands at 10 k-points, spin-polarised): 2.1 min on 16 vCPUs (Intel Xeon)."]}}